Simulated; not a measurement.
{"formula": "Zr3Zn5", "space_group": "Cmmm", "property": "Bader charges", "method": {"name": "r²SCAN, with Bader's analysis of the density", "program": "our DFT code", "known_error": "In our tests on over 100 crystals, our DFT code's and VASP's mean charges of an element differed by 0.01 e in the median, and by about 0.3 e at most, in perchlorates, where our DFT code's match a calculation with all the electrons."}, "notes": ["Sites are numbered by element in the order of the structure's list, and are given only where an element's atoms differ by 0.05 e or more.", "A Bader charge is not an oxidation state: in a salt it's usually smaller, and in an alloy it also counts how the atoms share the space.", "Our own script averages the atoms' charges, and gives any maximum of the density on a bond between two like atoms of a non-metal or metalloid to those atoms.", "Electrons between the atoms, as in an electride, count as an atom's unless the density has a maximum there."], "structure": {"cell": {"a": 6.708, "b": 9.176, "c": 4.525}, "sites": [["Zr", "2a", 0, 0, 0], ["Zr", "4j", 0, 0.2735, 0.5], ["Zn", "2b", 0.5, 0, 0], ["Zn", "4e", 0.25, 0.25, 0], ["Zn", "4h", 0.2301, 0, 0.5]], "relaxed_in": "r²SCAN", "starting_structure": "a calculated one from the Alexandria database"}, "values": {"mean_charges_e": {"Zr": 1.21, "Zn": -0.73}, "charges_of_unlike_sites_e": {"Zr1": 1.15, "Zr2": 1.24, "Zn1": -0.25, "Zn2": -0.87, "Zn3": -0.83}, "mean_basin_volumes_Å3": {"Zr": 16.0, "Zn": 18.2}}, "ground_state": {"method": "r²SCAN", "program": "our DFT code", "energy_above_hull_meV_per_atom": 106, "magnetic_order": "none"}, "notes_on_the_results": {"notes": ["The remaining notes are on the crystal's structure and ground state.", "Another structure of this formula, one from Alexandria in space group Cmcm, lies 60 meV per atom below the crystal."]}, "run_times": {"this_property": ["Our DFT code, r²SCAN single point with Bader charges (8 atoms, 648 k-points): 40 s on 4 vCPUs (Intel Xeon)."]}}